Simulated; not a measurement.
{"material": "amorphous Si₄O₅N₂", "defect": "Hf in place of Si", "method": "These results are calculated by density functional theory, in the hybrid HSE06 unless a key names another functional. The film is modelled by 6 periodic cells, with no surface, which were chosen from 32 for a low energy, a wide gap and few dangling bonds. First learned NEP potentials quenched them from the melt at about 4 K/ps and a chosen density, with springs against gas molecules, and the learned PET-MAD-S 1.6 annealed those. r²SCAN then aged each by keeping whichever of over 100 local disturbances lowered it, and r²SCAN+rVV10 relaxed it to zero stress. Plain r²SCAN then relaxed its atoms once more. Each site is a random Si atom of a cell. The film only relaxes about the defect, and isn't melted or annealed with it, so an impurity that was there during growth may be bonded otherwise. Our plane-wave PAW DFT code relaxed each charge at fixed volume and spin, first in r²SCAN (500 eV) from distorted starts and from the neighbouring charges' structures, and then in HSE06 (450 eV) from the best of those, at the k-point (¼, ¼, ¼), with Γ too for the band edges. Spin–orbit coupling and zero-point motion are left out. Charged cells have Kumagai and Oba's correction, and vertical levels that of Gake et al., both in our own code, with the film's dielectric constants from perturbation theory in r²SCAN, at Γ in one to three of its cells.", "known_error": "In our tests, mostly on vacancies, H and main-group guests in oxides and nitrides, a site's thermodynamic level in HSE06 moved by 0.05 eV in VASP at the same structures (root mean square), by 0.2 in a cell four times as large, and by 0.2 with 60% more starts, which moved a mean of six sites by 0.1. Most hardly moved, and a few by 1 eV or more. Those starts moved HSE06's vertical levels by 0.4 eV, and formation energies in both HSE06 and r²SCAN by 0.2, apart from two sites in Si₃N₄. Where we compared them, HSE06's gaps of such cells lay from about 1.5 eV under measured ones (SiO₂ and AlN) to about 1 over (Nb₂O₅), so whether a level near an edge is in a real film's gap isn't settled.", "check_against_measurements": "We found no measured level of an identified defect in an amorphous nitride. In HSE06, eleven vertical levels in amorphous oxides were 0.9 eV from measured absorption, photoemission and detrapping energies (root mean square), which misses our bar of 0.6, though an absorption also has the attraction that these leave out. The error in a change was 1.2 eV, against 2.1 for predicting none. HSE06's thermodynamic levels in two silicate glasses failed against redox potentials in melts: under 80% of pairs were in order, and changes were worse than predicting none. A melt compensates each charge and these cells don't, and the errors follow the defect's charge, by about 1 eV for each unit.", "warnings": ["Some of these results are doubtful; see the notes after them."], "definitions": "A level is the Fermi level at which two relaxed charges are equal in energy, whatever barrier lies between them. A vertical level keeps the atoms of its first charge, and has no attraction between electron and hole. Each method's edges are its own highest filled and lowest empty levels of the same cell with nothing added. They can be tail states, and they and the film's own traps can lie on the miscoordinated atoms that a fast quench leaves. U is the level at which a charge gains an electron less that at which it loses one. It is given only at sites where every carrier is on or beside the defect, and the spin on the Hf changes in both steps with no bond between anions made or broken, so its mean needn't be the difference of the mean levels. A carrier counts as spread if under about half of it lies in a sphere of 15 atoms' volume. So small a cell can't hold a shallow, hydrogen-like state. A state with no unpaired electron is spin-restricted. Each method has its own state of each charge, which is the lowest that it found, except that one with a spread carrier has to be 0.7 eV lower to count, and one with a carrier trapped elsewhere 0.5 eV. Charges that weren't tried can be lower, as the film itself can trap further carriers. A bond is any contact within 0.45 Å of the covalent radii's sum that no third atom bridges at over 80°. Formation energies have the Fermi level at the method's own valence edge, and exchange atoms with hcp Hf and Si. They leave out what the glass itself gained, where undoing the defect shows a gain. If the Hf held all the change, its formal valence would be the charge plus 4. An atom's spin or share is that in its Voronoi cell.", "charges_tried": ["+1", "0", "−1"], "site": "6 of 6", "place_angstrom": [5.2, 1.7, 3.16], "bonds_of_the_Si_that_was_there_in_r2scan": "O at 1.60, O at 1.63, N at 1.72, N at 1.77 Å", "the_host_cells_atoms_by_number_of_bonds_in_r2scan": {"N": {"2": 1, "3": 19}, "O": {"2": 50}, "Si": {"3": 1, "4": 39}}, "structure_before_relaxing_made_from_the_r2scan_host": {"lattice_angstrom": [[11.639, 0.125, -0.219], [0.125, 11.409, -0.137], [-0.219, -0.137, 11.221]], "positions_angstrom": {"N1": [8.12, 10.41, 4.03], "N2": [9.36, 0.56, 6.52], "N3": [5.11, 6.68, 9.82], "N4": [4.92, 9.62, 1.82], "N5": [10.39, 4.58, 4.05], "N6": [7.69, 3.04, 0.42], "N7": [8.94, 5.2, 1.93], "N8": [-0.1, 7.8, 9.24], "N9": [3.77, 2.01, 8.81], "N10": [6.03, 2.82, 7.15], "N11": [2.62, 10.43, 1.35], "N12": [6.72, 1.04, 2.52], "N13": [0.15, 7.5, 0.45], "N14": [10.82, 1.34, 8.37], "N15": [5.14, 2.8, 1.83], "N16": [5.77, 8.65, 4.25], "N17": [9.09, 8.79, 10.3], "N18": [6.52, 9.17, 8.76], "N19": [7.24, 10.09, 6.27], "N20": [10.32, 3.21, 6.05], "O21": [1.63, 0.79, 9.92], "O22": [9.0, 10.52, 8.47], "O23": [10.14, 2.74, 1.54], "O24": [1.78, 6.83, 2.58], "O25": [3.99, 0.15, 11.02], "O26": [11.39, 1.98, 3.76], "O27": [6.8, 8.66, 0.02], "O28": [10.94, 6.97, 2.81], "O29": [6.47, 1.94, 9.36], "O30": [1.51, 8.33, 7.02], "O31": [6.81, 4.61, 9.1], "O32": [7.72, 3.83, 5.15], "O33": [6.71, 7.11, 2.31], "O34": [9.65, 4.24, 10.77], "O35": [1.25, 3.5, 5.06], "O36": [3.26, 4.7, 9.05], "O37": [4.26, 7.05, 2.67], "O38": [3.21, 3.71, 6.64], "O39": [8.88, 7.87, 1.41], "O40": [0.13, 2.66, 10.81], "O41": [3.54, 6.96, 7.78], "O42": [3.2, 2.75, 0.05], "O43": [8.24, 10.43, 1.23], "O44": [1.72, 5.82, 6.23], "O45": [9.09, 5.71, 6.29], "O46": [4.17, 9.08, 10.32], "O47": [1.31, 2.94, 8.44], "O48": [11.62, 4.85, 1.42], "O49": [5.34, 0.11, 7.84], "O50": [7.44, 6.06, 0.03], "O51": [4.67, 9.39, 6.62], "O52": [8.29, 7.85, 5.11], "O53": [3.16, 5.06, 4.18], "O54": [0.12, 10.09, -0.1], "O55": [5.31, 2.63, 4.48], "O56": [4.01, 0.62, 3.23], "O57": [0.45, 9.22, 2.4], "O58": [0.14, 0.42, 1.9], "O59": [3.25, 4.86, 1.61], "O60": [8.62, 7.87, 7.78], "O61": [3.39, 7.6, 5.29], "O62": [9.38, 0.69, 2.84], "O63": [10.71, 7.83, 6.32], "O64": [7.2, 1.27, 5.3], "O65": [5.22, 4.52, -0.13], "O66": [11.38, 10.12, 7.49], "O67": [0.38, 5.12, 10.25], "O68": [3.37, 9.87, 4.19], "O69": [2.34, 6.84, 10.17], "O70": [8.63, 2.96, 8.0], "Si71": [11.46, 4.39, -0.17], "Si72": [0.51, 1.89, 9.44], "Si73": [4.17, 3.78, 0.84], "Si74": [3.1, 5.95, 2.8], "Si75": [10.68, 1.49, 2.4], "Si76": [2.38, 4.53, 5.5], "Si77": [6.56, 2.73, 5.54], "Si78": [10.83, 8.68, 10.42], "Si79": [4.06, 10.2, 0.36], "Si80": [3.13, 1.33, 10.28], "Si81": [7.97, 6.51, 1.48], "Si82": [9.78, 2.12, 7.2], "Si83": [5.96, 10.03, 7.37], "Si84": [7.32, 9.12, 4.83], "Si85": [7.12, 3.17, 8.47], "Si86": [9.25, 4.4, 5.37], "Si87": [10.52, 5.41, 2.57], "Si88": [3.54, 6.28, 9.24], "Si89": [11.34, 3.29, 4.67], "Si90": [5.46, 8.11, 2.62], "Si91": [0.43, 7.6, 2.13], "Si92": [8.14, 11.36, 5.52], "Si93": [6.05, 5.34, 10.33], "Si94": [9.06, 3.79, 0.85], "Si95": [4.32, 8.9, 5.12], "Si96": [8.29, 9.09, 8.79], "Si97": [2.52, 7.18, 6.57], "Si98": [2.87, 3.36, 8.21], "Si99": [8.32, 9.03, 0.45], "Si100": [0.73, 6.69, 10.3], "Si101": [0.03, 8.41, 7.64], "Si102": [8.13, 11.3, 2.59], "Si103": [9.18, 7.32, 6.36], "Si104": [0.88, 10.41, 1.33], "Si105": [5.59, 8.34, 9.97], "Si106": [10.26, 11.23, 7.73], "Si107": [6.69, 2.3, 1.39], "Si108": [5.31, 1.65, 8.22], "Si109": [3.7, 10.49, 2.74], "Hf110": [5.2, 1.7, 3.16]}}, "gap_in_hse06_ev": 5.7, "gap_in_r2scan_ev": 4.69, "levels": [{"charges": "+1/0", "above_valence_edge_in_hse06_ev": 0.45, "below_conduction_edge_in_hse06_ev": 5.25, "above_valence_edge_in_r2scan_ev": -0.14, "notes_on_hse06": ["Here a carrier lies mainly on the film's atoms beyond the defect's first neighbours at charge +1, in a trap that the film has anyway or that the defect made."]}, {"charges": "0/−1", "above_valence_edge_in_hse06_ev": 4.71, "below_conduction_edge_in_hse06_ev": 0.99, "above_valence_edge_in_r2scan_ev": 3.92, "notes_on_hse06": ["Here the spin changes on the atoms beside the Hf, and hardly on the Hf itself."]}], "vertical_levels": [{"from_charge": "0", "to_charge": "−1", "above_valence_edge_in_hse06_ev": 6.09, "below_conduction_edge_in_hse06_ev": -0.39, "notes_on_hse06": ["Here it lies within the conduction band."]}, {"from_charge": "−1", "to_charge": "0", "above_valence_edge_in_hse06_ev": 3.13, "below_conduction_edge_in_hse06_ev": 2.57}], "states_in_hse06": [{"charge": "+1", "unpaired_electrons": 1, "carriers": "some trapped elsewhere in the film", "lowest_of_the_charges_tried_at_fermi_levels": "below 0.45 eV", "formation_energy_in_r2scan_ev": -1.19, "correction_included_in_hse06_ev": 0.58, "bonds_of_the_added_Hf": "O at 1.91, O at 1.97, N at 2.09, N at 2.15, O at 2.27 Å", "atoms_with_most_spin": [{"atom": "N6", "spin": 0.81, "from_the_added_atom_angstrom": 4.2, "bonds": "Si at 1.64, Si at 1.69 Å"}], "unpaired_electrons_tried_in_either_method": [1], "starts": {"HSE06": 3, "r²SCAN": 9}, "largest_force_ev_per_angstrom": 0.013, "relaxed_positions_of_atoms_that_moved_over_0.15_angstrom": {"N2": [9.16, 0.71, 6.51], "N10": [6.13, 2.82, 7.3], "N12": [6.97, 0.94, 2.34], "O23": [10.03, 2.63, 1.56], "O27": [6.85, 8.52, -0.03], "O31": [6.9, 4.63, 9.22], "O32": [7.86, 3.76, 5.27], "O33": [6.85, 7.27, 2.43], "O37": [4.38, 6.96, 2.68], "O39": [8.98, 7.67, 1.22], "O41": [3.46, 7.05, 7.91], "O43": [8.33, 10.2, 1.26], "O50": [7.24, 5.8, 0.31], "O55": [5.31, 3.16, 4.69], "O56": [3.77, 0.44, 3.36], "O58": [0.29, 0.5, 1.86], "O61": [3.51, 7.48, 5.41], "O62": [9.62, 0.42, 2.79], "O64": [6.84, 1.31, 5.18], "O65": [5.17, 4.35, -0.24], "O66": [11.23, 10.12, 7.33], "O68": [3.24, 9.6, 4.14], "O70": [8.72, 3.04, 8.12], "Si77": [6.54, 2.92, 5.68], "Si85": [7.2, 3.18, 8.61], "Si92": [7.98, 11.47, 5.49], "Si99": [8.38, 8.88, 0.37], "Si102": [8.31, 11.18, 2.52], "Si107": [6.65, 2.17, 1.31], "Si109": [3.57, 10.33, 2.74], "Hf110": [5.3, 1.57, 3.53]}}, {"charge": "0", "unpaired_electrons": 0, "lowest_of_the_charges_tried_at_fermi_levels": "above 0.45 eV and below 4.71 eV", "formation_energy_in_r2scan_ev": -1.34, "bonds_of_the_added_Hf": "O at 1.93, O at 1.98, N at 2.04, N at 2.10, O at 2.32 Å", "unpaired_electrons_tried_in_either_method": [0], "starts": {"HSE06": 1, "r²SCAN": 8}, "largest_force_ev_per_angstrom": 0.017, "relaxed_positions_of_atoms_that_moved_over_0.15_angstrom": {"N2": [9.16, 0.7, 6.52], "N10": [6.13, 2.8, 7.3], "N11": [2.57, 10.29, 1.29], "N12": [6.95, 1.01, 2.36], "O32": [7.83, 3.78, 5.27], "O41": [3.44, 7.08, 7.95], "O43": [8.4, 10.34, 1.21], "O55": [5.29, 3.15, 4.7], "O56": [3.76, 0.41, 3.37], "O61": [3.52, 7.45, 5.43], "O62": [9.6, 0.51, 2.89], "O64": [6.84, 1.31, 5.18], "O66": [11.24, 10.13, 7.34], "O68": [3.23, 9.56, 4.14], "O70": [8.7, 3.03, 8.13], "Si77": [6.53, 2.91, 5.68], "Si85": [7.18, 3.15, 8.64], "Si92": [7.98, 11.47, 5.48], "Si102": [8.3, 11.27, 2.52], "Si109": [3.56, 10.31, 2.74], "Hf110": [5.28, 1.59, 3.49]}}, {"charge": "−1", "unpaired_electrons": 1, "carriers": "on or beside the defect", "lowest_of_the_charges_tried_at_fermi_levels": "above 4.71 eV", "formation_energy_in_r2scan_ev": 2.59, "correction_included_in_hse06_ev": 0.11, "bonds_of_the_added_Hf": "O at 1.96, N at 1.96, O at 2.00, N at 2.04, O at 2.42 Å", "atoms_with_most_spin": [{"atom": "Si107", "spin": 0.58, "from_the_added_atom_angstrom": 2.7, "bonds": "N at 1.63, N at 1.75, N at 1.78 Å"}], "unpaired_electrons_tried_in_either_method": [1], "starts": {"HSE06": 1, "r²SCAN": 7}, "largest_force_ev_per_angstrom": 0.052, "relaxed_positions_of_atoms_that_moved_over_0.15_angstrom": {"N2": [9.18, 0.7, 6.51], "N6": [7.54, 3.18, 0.54], "N10": [6.13, 2.86, 7.28], "N12": [6.87, 0.94, 2.35], "N15": [5.07, 2.67, 1.74], "O32": [7.87, 3.79, 5.27], "O33": [6.81, 7.23, 2.4], "O39": [8.96, 7.78, 1.32], "O41": [3.41, 7.11, 7.98], "O43": [8.47, 10.33, 1.23], "O50": [7.34, 6.06, 0.16], "O55": [5.35, 3.22, 4.67], "O56": [3.78, 0.4, 3.42], "O61": [3.55, 7.45, 5.46], "O62": [9.54, 0.57, 2.93], "O64": [6.87, 1.34, 5.21], "O66": [11.26, 10.14, 7.36], "O67": [0.23, 5.15, 10.2], "O68": [3.22, 9.55, 4.15], "O69": [2.32, 6.74, 10.32], "O70": [8.73, 3.08, 8.08], "Si77": [6.55, 2.93, 5.66], "Si85": [7.21, 3.19, 8.6], "Si92": [7.98, 11.48, 5.47], "Si107": [6.52, 1.98, 0.97], "Si109": [3.57, 10.33, 2.77], "Hf110": [5.29, 1.66, 3.41]}}], "notes_on_the_results": {"warnings": ["HSE06 often shares a hole between two O in silica, as at five of our six sites of Al there, where spin resonance finds it on one."]}}